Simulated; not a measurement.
{"material": "amorphous Dy₀.₇Ga₀.₃O₀.₉₁N₀.₃₉ on GaN", "family": "amorphous insulators on GaN and silicon carbide", "design": {"channel": "GaN", "host": "Dy", "guest": "Ga", "share": 0.3, "nitrogen": 0.3}, "what": "one periodic stack of amorphous Dy₀.₇Ga₀.₃O₀.₉₁N₀.₃₉ and GaN(0001), with two interfaces", "formula": "Dy35Ga135H18N142O51", "method": "Quenched from the melt with the learned potential PET-MAD, and partly relaxed in r²SCAN (our DFT code) with the channel's inner planes held. The barriers use this stack's line-up, HSE06 edges for the channel, and dielectric-dependent PBE0 edges for the vibrating glass. The channel is two mirrored halves, whose backs are capped with hydrogen and face each other across a gap.", "check_against_measurements": {"summary": "Barriers for holes were compared with 18 photoemission values from three groups, mostly of simple oxides on GaN. A change of insulator within one group's values was 0.63 eV off, against 1.03 eV for predicting no change, but among the metal oxides alone it was hardly better than predicting no change. Barriers for electrons failed the same check (1.6 eV off, no better than no change), and oxynitrides, the interface's own dipole and the other properties are unchecked.", "properties": {"barrier for holes": {"bar": "missed, with an error in a change of 0.63 eV, where 0.5 was allowed and predicting no change gives 1.03", "least_change_taken_as_resolved": "0.65 eV"}}, "failed": {"barrier for electrons": "an error in a change of 1.63 eV, against a bar of 0.50 and 1.60 for predicting no change"}}, "known_limit": "Against 12 measured cases on GaN and SiC, ten of this method's conduction edges were within about 0.8 eV, as often high as low. MgO's was about 3 eV too low, and that of an oxide of Al and Ti 1.5 eV too high. So a change in the barrier for electrons between insulators was no better than predicting none. Where our DFT code holds a lanthanide's 4f shell in the core, it uses pslibrary's PAW files with an added f projector. That projector was set by agreement with VASP, so a repeat in VASP isn't wholly independent.", "caveats": ["The learned potential treated Dy as Y. DFT has Dy with its 4f shell in the core, so the edges leave out any 4f levels.", "By our own rule, a cell is partly crystallised if its cations' strongest Bragg peak is over half a perfect crystal's. Glassy ones have 0.15 to 0.4 of it, and some lie between.", "The hybrid's gaps of these glasses can miss those of real films by about 2 eV either way. Silica's is 9.9 eV against a measured 8.9 (Afanas'ev and Stesmans, 2000), and MgO's barriers on GaN are 2.3 eV for holes and 0.1 for electrons, against a measured 1.2 and 2.8 (Supardan and colleagues, 2019)."], "quench_ps": 13.8, "partly_crystallised": false, "strongest_bragg_peak_of_the_cations": 0.299, "barriers_ev": {"electrons": 1.489, "holes": -0.779}, "r2scan_gap_at_one_k_point_ev": 1.046, "largest_force_left_ev_angstrom": 0.094, "structure_from_learned_potential": {"lattice_angstrom": [[9.567, 5.524, 0.0], [-9.567, 5.524, 0.0], [0.0, 0.0, 48.39]], "sites_fractional": [["Ga", 0.9917, 0.499, 0.5806], ["Ga", 0.1614, 0.831, 0.5676], ["Ga", 0.0082, 0.0141, 0.5776], ["Ga", 0.1579, 0.3413, 0.5792], ["Ga", 0.3349, 0.6683, 0.5727], ["Ga", 0.3343, 0.1756, 0.5772], ["Ga", 0.4975, 0.4941, 0.586], ["Ga", 0.6626, 0.8295, 0.5826], ["Ga", 0.4873, 0.9981, 0.5817], ["Ga", 0.669, 0.3388, 0.58], ["Ga", 0.8485, 0.6872, 0.5834], ["Ga", 0.8236, 0.1586, 0.5842], ["N", 0.1645, 0.6637, 0.566], ["N", 0.3283, 0.0024, 0.5651], ["N", 0.1712, 0.1816, 0.5648], ["N", 0.3355, 0.502, 0.5673], ["N", 0.5008, 0.8377, 0.5673], ["N", 0.5026, 0.3385, 0.5665], ["N", 0.6653, 0.6641, 0.5699], ["N", 0.8298, 0.9964, 0.5677], ["N", 0.6587, 0.1636, 0.5683], ["N", 0.8329, 0.5106, 0.567], ["N", 0.0018, 0.8445, 0.5635], ["N", 0.9863, 0.3302, 0.5666], ["Ga", 0.1649, 0.6625, 0.5239], ["Ga", 0.3367, 0.0038, 0.5245], ["Ga", 0.1671, 0.1685, 0.5252], ["Ga", 0.3347, 0.4973, 0.5261], ["Ga", 0.5032, 0.8363, 0.5258], ["Ga", 0.5019, 0.3359, 0.5264], ["Ga", 0.666, 0.6653, 0.5284], ["Ga", 0.8319, 1.0, 0.527], ["Ga", 0.6672, 0.1672, 0.5274], ["Ga", 0.8326, 0.5017, 0.5269], ["Ga", 0.9955, 0.8337, 0.5238], ["Ga", 0.9969, 0.3316, 0.5266], ["N", 0.0, 0.5, 0.5129], ["N", 0.1667, 0.8333, 0.5129], ["N", 0.0, 0.0, 0.5129], ["N", 0.1667, 0.3333, 0.5129], ["N", 0.3333, 0.6667, 0.5129], ["N", 0.3333, 0.1667, 0.5129], ["N", 0.5, 0.5, 0.5129], ["N", 0.6667, 0.8333, 0.5129], ["N", 0.5, 0.0, 0.5129], ["N", 0.6667, 0.3333, 0.5129], ["N", 0.8333, 0.6667, 0.5129], ["N", 0.8333, 0.1667, 0.5129], ["Ga", 0.0, 0.5, 0.4725], ["Ga", 0.1667, 0.8333, 0.4725], ["Ga", 0.0, 0.0, 0.4725], ["Ga", 0.1667, 0.3333, 0.4725], ["Ga", 0.3333, 0.6667, 0.4725], ["Ga", 0.3333, 0.1667, 0.4725], ["Ga", 0.5, 0.5, 0.4725], ["Ga", 0.6667, 0.8333, 0.4725], ["Ga", 0.5, 0.0, 0.4725], ["Ga", 0.6667, 0.3333, 0.4725], ["Ga", 0.8333, 0.6667, 0.4725], ["Ga", 0.8333, 0.1667, 0.4725], ["N", 0.1667, 0.6667, 0.4592], ["N", 0.3333, 1.0, 0.4592], ["N", 0.1667, 0.1667, 0.4592], ["N", 0.3333, 0.5, 0.4592], ["N", 0.5, 0.8333, 0.4592], ["N", 0.5, 0.3333, 0.4592], ["N", 0.6667, 0.6667, 0.4592], ["N", 0.8333, 1.0, 0.4592], ["N", 0.6667, 0.1667, 0.4592], ["N", 0.8333, 0.5, 0.4592], ["N", 0.0, 0.8333, 0.4592], ["N", 1.0, 0.3333, 0.4592], ["Ga", 0.1667, 0.6667, 0.4188], ["Ga", 0.3333, 1.0, 0.4188], ["Ga", 0.1667, 0.1667, 0.4188], ["Ga", 0.3333, 0.5, 0.4188], ["Ga", 0.5, 0.8333, 0.4188], ["Ga", 0.5, 0.3333, 0.4188], ["Ga", 0.6667, 0.6667, 0.4188], ["Ga", 0.8333, 1.0, 0.4188], ["Ga", 0.6667, 0.1667, 0.4188], ["Ga", 0.8333, 0.5, 0.4188], ["Ga", 0.0, 0.8333, 0.4188], ["Ga", 1.0, 0.3333, 0.4188], ["N", 0.0, 0.5, 0.4056], ["N", 0.1667, 0.8333, 0.4056], ["N", 0.0, 0.0, 0.4056], ["N", 0.1667, 0.3333, 0.4056], ["N", 0.3333, 0.6667, 0.4056], ["N", 0.3333, 0.1667, 0.4056], ["N", 0.5, 0.5, 0.4056], ["N", 0.6667, 0.8333, 0.4056], ["N", 0.5, 0.0, 0.4056], ["N", 0.6667, 0.3333, 0.4056], ["N", 0.8333, 0.6667, 0.4056], ["N", 0.8333, 0.1667, 0.4056], ["Ga", 0.0, 0.5, 0.3651], ["Ga", 0.1667, 0.8333, 0.3651], ["Ga", 0.0, 0.0, 0.3651], ["Ga", 0.1667, 0.3333, 0.3651], ["Ga", 0.3333, 0.6667, 0.3651], ["Ga", 0.3333, 0.1667, 0.3651], ["Ga", 0.5, 0.5, 0.3651], ["Ga", 0.6667, 0.8333, 0.3651], ["Ga", 0.5, 0.0, 0.3651], ["Ga", 0.6667, 0.3333, 0.3651], ["Ga", 0.8333, 0.6667, 0.3651], ["Ga", 0.8333, 0.1667, 0.3651], ["N", 0.1667, 0.6667, 0.3519], ["N", 0.3333, 1.0, 0.3519], ["N", 0.1667, 0.1667, 0.3519], ["N", 0.3333, 0.5, 0.3519], ["N", 0.5, 0.8333, 0.3519], ["N", 0.5, 0.3333, 0.3519], ["N", 0.6667, 0.6667, 0.3519], ["N", 0.8333, 1.0, 0.3519], ["N", 0.6667, 0.1667, 0.3519], ["N", 0.8333, 0.5, 0.3519], ["N", 0.0, 0.8333, 0.3519], ["N", 1.0, 0.3333, 0.3519], ["H", 0.3333, 1.0, 0.3308], ["H", 0.1667, 0.1667, 0.3308], ["H", 0.3333, 0.5, 0.3308], ["H", 0.5, 0.8333, 0.3308], ["H", 0.6667, 0.6667, 0.3308], ["H", 0.6667, 0.1667, 0.3308], ["H", 0.8333, 0.5, 0.3308], ["H", 0.0, 0.8333, 0.3308], ["H", 1.0, 0.3333, 0.3308], ["Ga", 0.997, 0.4993, 0.0067], ["Ga", 0.1695, 0.8402, 0.9979], ["Ga", 0.0001, 0.9981, 0.008], ["Ga", 0.1634, 0.3322, 0.9937], ["Ga", 0.3297, 0.6628, 0.0004], ["Ga", 0.3347, 0.1701, 0.9973], ["Ga", 0.4995, 0.5031, 0.9997], ["Ga", 0.6618, 0.8327, 0.0034], ["Ga", 0.4962, 0.9992, 0.9982], ["Ga", 0.6638, 0.3252, 0.9993], ["Ga", 0.8282, 0.6632, 0.9972], ["Ga", 0.8328, 0.1661, 0.0029], ["N", 0.1636, 0.6696, 0.0124], ["N", 0.3331, 0.0038, 0.0125], ["N", 0.1666, 0.1694, 0.0119], ["N", 0.3264, 0.4944, 0.0124], ["N", 0.4922, 0.8322, 0.0141], ["N", 0.5013, 0.3343, 0.0121], ["N", 0.6672, 0.6669, 0.014], ["N", 0.8335, 0.999, 0.0151], ["N", 0.663, 0.1614, 0.014], ["N", 0.8282, 0.4963, 0.013], ["N", 0.9982, 0.8289, 0.0129], ["N", 0.0028, 0.3345, 0.0133], ["Ga", 0.1683, 0.669, 0.054], ["Ga", 0.334, 0.0013, 0.0528], ["Ga", 0.1699, 0.1702, 0.0534], ["Ga", 0.3323, 0.4988, 0.0528], ["Ga", 0.4984, 0.8338, 0.054], ["Ga", 0.5002, 0.3335, 0.0529], ["Ga", 0.6666, 0.6658, 0.0538], ["Ga", 0.8321, 0.9995, 0.0555], ["Ga", 0.6649, 0.1657, 0.0539], ["Ga", 0.8306, 0.4993, 0.054], ["Ga", 0.9997, 0.8302, 0.054], ["Ga", 0.0019, 0.3326, 0.0541], ["N", 0.0, 0.5, 0.0669], ["N", 0.1667, 0.8333, 0.0669], ["N", 0.0, 0.0, 0.0669], ["N", 0.1667, 0.3333, 0.0669], ["N", 0.3333, 0.6667, 0.0669], ["N", 0.3333, 0.1667, 0.0669], ["N", 0.5, 0.5, 0.0669], ["N", 0.6667, 0.8333, 0.0669], ["N", 0.5, 0.0, 0.0669], ["N", 0.6667, 0.3333, 0.0669], ["N", 0.8333, 0.6667, 0.0669], ["N", 0.8333, 0.1667, 0.0669], ["Ga", 0.0, 0.5, 0.1073], ["Ga", 0.1667, 0.8333, 0.1073], ["Ga", 0.0, 0.0, 0.1073], ["Ga", 0.1667, 0.3333, 0.1073], ["Ga", 0.3333, 0.6667, 0.1073], ["Ga", 0.3333, 0.1667, 0.1073], ["Ga", 0.5, 0.5, 0.1073], ["Ga", 0.6667, 0.8333, 0.1073], ["Ga", 0.5, 0.0, 0.1073], ["Ga", 0.6667, 0.3333, 0.1073], ["Ga", 0.8333, 0.6667, 0.1073], ["Ga", 0.8333, 0.1667, 0.1073], ["N", 0.1667, 0.6667, 0.1206], ["N", 0.3333, 1.0, 0.1206], ["N", 0.1667, 0.1667, 0.1206], ["N", 0.3333, 0.5, 0.1206], ["N", 0.5, 0.8333, 0.1206], ["N", 0.5, 0.3333, 0.1206], ["N", 0.6667, 0.6667, 0.1206], ["N", 0.8333, 1.0, 0.1206], ["N", 0.6667, 0.1667, 0.1206], ["N", 0.8333, 0.5, 0.1206], ["N", 0.0, 0.8333, 0.1206], ["N", 1.0, 0.3333, 0.1206], ["Ga", 0.1667, 0.6667, 0.161], ["Ga", 0.3333, 1.0, 0.161], ["Ga", 0.1667, 0.1667, 0.161], ["Ga", 0.3333, 0.5, 0.161], ["Ga", 0.5, 0.8333, 0.161], ["Ga", 0.5, 0.3333, 0.161], ["Ga", 0.6667, 0.6667, 0.161], ["Ga", 0.8333, 1.0, 0.161], ["Ga", 0.6667, 0.1667, 0.161], ["Ga", 0.8333, 0.5, 0.161], ["Ga", 0.0, 0.8333, 0.161], ["Ga", 1.0, 0.3333, 0.161], ["N", 0.0, 0.5, 0.1742], ["N", 0.1667, 0.8333, 0.1742], ["N", 0.0, 0.0, 0.1742], ["N", 0.1667, 0.3333, 0.1742], ["N", 0.3333, 0.6667, 0.1742], ["N", 0.3333, 0.1667, 0.1742], ["N", 0.5, 0.5, 0.1742], ["N", 0.6667, 0.8333, 0.1742], ["N", 0.5, 0.0, 0.1742], ["N", 0.6667, 0.3333, 0.1742], ["N", 0.8333, 0.6667, 0.1742], ["N", 0.8333, 0.1667, 0.1742], ["Ga", 0.0, 0.5, 0.2147], ["Ga", 0.1667, 0.8333, 0.2147], ["Ga", 0.0, 0.0, 0.2147], ["Ga", 0.1667, 0.3333, 0.2147], ["Ga", 0.3333, 0.6667, 0.2147], ["Ga", 0.3333, 0.1667, 0.2147], ["Ga", 0.5, 0.5, 0.2147], ["Ga", 0.6667, 0.8333, 0.2147], ["Ga", 0.5, 0.0, 0.2147], ["Ga", 0.6667, 0.3333, 0.2147], ["Ga", 0.8333, 0.6667, 0.2147], ["Ga", 0.8333, 0.1667, 0.2147], ["N", 0.1667, 0.6667, 0.2279], ["N", 0.3333, 1.0, 0.2279], ["N", 0.1667, 0.1667, 0.2279], ["N", 0.3333, 0.5, 0.2279], ["N", 0.5, 0.8333, 0.2279], ["N", 0.5, 0.3333, 0.2279], ["N", 0.6667, 0.6667, 0.2279], ["N", 0.8333, 1.0, 0.2279], ["N", 0.6667, 0.1667, 0.2279], ["N", 0.8333, 0.5, 0.2279], ["N", 0.0, 0.8333, 0.2279], ["N", 1.0, 0.3333, 0.2279], ["H", 0.3333, 1.0, 0.249], ["H", 0.1667, 0.1667, 0.249], ["H", 0.3333, 0.5, 0.249], ["H", 0.5, 0.8333, 0.249], ["H", 0.6667, 0.6667, 0.249], ["H", 0.6667, 0.1667, 0.249], ["H", 0.8333, 0.5, 0.249], ["H", 0.0, 0.8333, 0.249], ["H", 1.0, 0.3333, 0.249], ["Dy", 0.8677, 0.9235, 0.6376], ["N", 0.7269, 0.1174, 0.6902], ["O", 0.2157, 0.32, 0.8378], ["O", 0.998, 0.2328, 0.7252], ["Dy", 0.3675, 0.7292, 0.7094], ["O", 0.9989, 0.1299, 0.8887], ["O", 0.07, 0.9987, 0.8466], ["O", 0.9986, 0.5483, 0.9303], ["O", 0.2948, 0.5789, 0.8127], ["O", 0.7565, 0.3363, 0.8956], ["Ga", 0.7354, 0.9189, 0.7705], ["Dy", 0.1849, 0.938, 0.6274], ["N", 0.6566, 0.4506, 0.857], ["N", 0.1397, 0.7601, 0.818], ["Dy", 0.3287, 0.7669, 0.7901], ["N", 0.1494, 0.3236, 0.9544], ["Dy", 0.8229, 0.5534, 0.6417], ["O", 0.3386, 0.1604, 0.6155], ["Dy", 0.5366, 0.6405, 0.6547], ["N", 0.4984, 0.9989, 0.9578], ["O", 0.4205, 0.9532, 0.6178], ["O", 0.3425, 0.3902, 0.7484], ["O", 0.6898, 0.5798, 0.7351], ["Dy", 0.0153, 0.7833, 0.7838], ["O", 0.0644, 0.2703, 0.6704], ["Dy", 0.6775, 0.7109, 0.9387], ["O", 0.073, 0.2791, 0.7878], ["O", 0.0167, 0.7539, 0.7157], ["N", 0.9804, 0.4706, 0.854], ["O", 0.7606, 0.106, 0.9145], ["Dy", 0.5477, 0.435, 0.7008], ["O", 0.1699, 0.55, 0.7008], ["Dy", 0.689, 0.4211, 0.7634], ["O", 0.3508, 0.9177, 0.7072], ["Ga", 0.3393, 0.209, 0.7501], ["Dy", 0.5436, 0.125, 0.7081], ["O", 0.3419, 0.1899, 0.9595], ["O", 0.4485, 0.5758, 0.7024], ["N", 0.6043, 0.2605, 0.8029], ["Dy", 0.9132, 0.2594, 0.7621], ["N", 0.9296, 0.7612, 0.6194], ["N", 0.8563, 0.9534, 0.6828], ["N", 0.6741, 0.8466, 0.7337], ["Dy", 0.5495, 0.8819, 0.8782], ["O", 0.523, 0.7693, 0.9166], ["O", 0.1403, 0.366, 0.6161], ["Dy", 0.217, 0.1959, 0.8707], ["O", 0.6775, 0.2933, 0.9613], ["O", 0.5775, 0.778, 0.7901], ["N", 0.8062, 0.1272, 0.6227], ["Dy", 0.2149, 0.3808, 0.7103], ["O", 0.8654, 0.6547, 0.8915], ["Dy", 0.8618, 0.2262, 0.8758], ["O", 0.8978, 0.8951, 0.9258], ["N", 0.6772, 0.0998, 0.8514], ["Dy", 0.0142, 0.7615, 0.9317], ["O", 0.5557, 0.5066, 0.7962], ["Dy", 0.3022, 0.403, 0.7958], ["Ga", 0.2999, 0.1371, 0.6873], ["Dy", 0.8277, 0.7708, 0.7085], ["O", 0.3592, 0.1222, 0.846], ["O", 0.3227, 0.6742, 0.962], ["Ga", 0.6582, 0.596, 0.8777], ["O", 0.5037, 0.5249, 0.9625], ["Dy", 0.3362, 0.0334, 0.9298], ["Ga", 0.8405, 0.4943, 0.872], ["Dy", 0.0623, 0.0955, 0.8073], ["O", 0.9825, 0.5155, 0.6175], ["O", 0.5279, 0.8289, 0.6739], ["N", 0.4917, 0.2106, 0.6709], ["N", 0.4598, 0.4487, 0.625], ["Dy", 0.7021, 0.7224, 0.8157], ["O", 0.7346, 0.0834, 0.7827], ["Dy", 0.1748, 0.5145, 0.9324], ["Ga", 0.1953, 0.9027, 0.7267], ["Ga", 0.6376, 0.1069, 0.8137], ["O", 0.4433, 0.0026, 0.8931], ["O", 0.379, 0.2212, 0.902], ["O", 0.0611, 0.0528, 0.6144], ["Ga", 0.9875, 0.5865, 0.8247], ["Ga", 0.9161, 0.1435, 0.6921], ["Dy", 0.9782, 0.539, 0.7102], ["O", 0.8845, 0.4514, 0.6721], ["Dy", 0.2216, 0.5262, 0.8549], ["O", 0.1968, 0.8221, 0.7601], ["O", 0.3355, 0.7494, 0.8642], ["Dy", 0.924, 0.8932, 0.8799], ["N", 0.8242, 0.6493, 0.9591], ["O", 0.645, 0.8144, 0.6216], ["O", 0.3511, 0.6671, 0.7518], ["Dy", 0.5241, 0.628, 0.7523], ["N", 0.7084, 0.621, 0.673], ["Ga", 0.4044, 0.133, 0.8072], ["O", 0.6508, 0.8488, 0.9663], ["O", 0.3265, 0.3211, 0.681], ["Dy", 0.9536, 0.3381, 0.6418], ["Dy", 0.545, 0.2078, 0.873], ["O", 0.1642, 0.031, 0.6616], ["O", 0.5962, 0.5162, 0.9123], ["Dy", 0.2478, 0.8914, 0.8579], ["Dy", 0.764, 0.4611, 0.9327], ["O", 0.4405, 0.9795, 0.8083], ["Ga", 0.5012, 0.3, 0.6359], ["N", 0.6938, 0.7676, 0.8629], ["N", 0.273, 0.1566, 0.7875], ["N", 0.8813, 0.8955, 0.7885], ["Ga", 0.4865, 0.8276, 0.949], ["N", 0.8366, 0.5827, 0.8042], ["O", 0.2477, 0.4365, 0.8971], ["N", 0.2205, 0.0829, 0.7225], ["O", 0.1812, 0.8715, 0.9603], ["N", 0.5266, 0.2752, 0.7352], ["Dy", 0.3707, 0.3683, 0.9328], ["Dy", 0.6044, 0.0171, 0.645], ["Ga", 0.684, 0.9295, 0.6993], ["Ga", 0.6819, 0.1317, 0.9469], ["O", 0.838, 0.1574, 0.9657], ["O", 0.6708, 0.3505, 0.6187], ["Dy", 0.2149, 0.2556, 0.6397], ["Dy", 0.9524, 0.1125, 0.9343], ["O", 0.8775, 0.4264, 0.7484], ["Ga", 0.6598, 0.4343, 0.8194], ["O", 0.1456, 0.9125, 0.8975]]}, "structure_after_r2scan": {"lattice_angstrom": [[9.567, 5.524, 0.0], [-9.567, 5.524, 0.0], [0.0, 0.0, 48.39]], "sites_fractional": [["Ga", 0.9924, 0.4965, 0.5809], ["Ga", 0.16, 0.8294, 0.5694], ["Ga", 0.0095, 0.0127, 0.5781], ["Ga", 0.159, 0.3399, 0.5796], ["Ga", 0.3354, 0.6677, 0.5737], ["Ga", 0.3353, 0.1742, 0.5777], ["Ga", 0.4983, 0.4923, 0.5865], ["Ga", 0.6644, 0.8285, 0.5833], ["Ga", 0.4885, 0.997, 0.5821], ["Ga", 0.6699, 0.3379, 0.5802], ["Ga", 0.8502, 0.685, 0.5838], ["Ga", 0.8247, 0.1574, 0.5844], ["N", 0.165, 0.6631, 0.5661], ["N", 0.3282, 0.0002, 0.5655], ["N", 0.1724, 0.1803, 0.5651], ["N", 0.3363, 0.5015, 0.5675], ["N", 0.502, 0.8365, 0.5675], ["N", 0.5033, 0.3369, 0.5665], ["N", 0.6665, 0.6633, 0.57], ["N", 0.8313, 0.9951, 0.5678], ["N", 0.6594, 0.1629, 0.5683], ["N", 0.8341, 0.5086, 0.567], ["N", 0.0018, 0.8434, 0.5636], ["N", 0.9884, 0.3293, 0.5665], ["Ga", 0.165, 0.6629, 0.5245], ["Ga", 0.336, 0.0031, 0.5251], ["Ga", 0.1672, 0.1685, 0.5256], ["Ga", 0.3347, 0.4975, 0.5265], ["Ga", 0.5033, 0.8361, 0.5263], ["Ga", 0.5019, 0.3357, 0.5267], ["Ga", 0.6662, 0.6652, 0.5288], ["Ga", 0.8321, 0.9996, 0.5273], ["Ga", 0.667, 0.1671, 0.5277], ["Ga", 0.8328, 0.5016, 0.5271], ["Ga", 0.9961, 0.8338, 0.5243], ["Ga", 0.9971, 0.3315, 0.5268], ["N", 0.0, 0.5, 0.5129], ["N", 0.1667, 0.8333, 0.5129], ["N", 0.0, 0.0, 0.5129], ["N", 0.1667, 0.3333, 0.5129], ["N", 0.3333, 0.6667, 0.5129], ["N", 0.3333, 0.1667, 0.5129], ["N", 0.5, 0.5, 0.5129], ["N", 0.6667, 0.8333, 0.5129], ["N", 0.5, 0.0, 0.5129], ["N", 0.6667, 0.3333, 0.5129], ["N", 0.8333, 0.6667, 0.5129], ["N", 0.8333, 0.1667, 0.5129], ["Ga", 0.0, 0.5, 0.4725], ["Ga", 0.1667, 0.8333, 0.4725], ["Ga", 0.0, 0.0, 0.4725], ["Ga", 0.1667, 0.3333, 0.4725], ["Ga", 0.3333, 0.6667, 0.4725], ["Ga", 0.3333, 0.1667, 0.4725], ["Ga", 0.5, 0.5, 0.4725], ["Ga", 0.6667, 0.8333, 0.4725], ["Ga", 0.5, 0.0, 0.4725], ["Ga", 0.6667, 0.3333, 0.4725], ["Ga", 0.8333, 0.6667, 0.4725], ["Ga", 0.8333, 0.1667, 0.4725], ["N", 0.1667, 0.6667, 0.4592], ["N", 0.3333, 1.0, 0.4592], ["N", 0.1667, 0.1667, 0.4592], ["N", 0.3333, 0.5, 0.4592], ["N", 0.5, 0.8333, 0.4592], ["N", 0.5, 0.3333, 0.4592], ["N", 0.6667, 0.6667, 0.4592], ["N", 0.8333, 1.0, 0.4592], ["N", 0.6667, 0.1667, 0.4592], ["N", 0.8333, 0.5, 0.4592], ["N", 0.0, 0.8333, 0.4592], ["N", 1.0, 0.3333, 0.4592], ["Ga", 0.1667, 0.6667, 0.4188], ["Ga", 0.3333, 1.0, 0.4188], ["Ga", 0.1667, 0.1667, 0.4188], ["Ga", 0.3333, 0.5, 0.4188], ["Ga", 0.5, 0.8333, 0.4188], ["Ga", 0.5, 0.3333, 0.4188], ["Ga", 0.6667, 0.6667, 0.4188], ["Ga", 0.8333, 1.0, 0.4188], ["Ga", 0.6667, 0.1667, 0.4188], ["Ga", 0.8333, 0.5, 0.4188], ["Ga", 0.0, 0.8333, 0.4188], ["Ga", 1.0, 0.3333, 0.4188], ["N", 0.0, 0.5, 0.4056], ["N", 0.1667, 0.8333, 0.4056], ["N", 0.0, 0.0, 0.4056], ["N", 0.1667, 0.3333, 0.4056], ["N", 0.3333, 0.6667, 0.4056], ["N", 0.3333, 0.1667, 0.4056], ["N", 0.5, 0.5, 0.4056], ["N", 0.6667, 0.8333, 0.4056], ["N", 0.5, 0.0, 0.4056], ["N", 0.6667, 0.3333, 0.4056], ["N", 0.8333, 0.6667, 0.4056], ["N", 0.8333, 0.1667, 0.4056], ["Ga", 0.0, 0.5, 0.3651], ["Ga", 0.1667, 0.8333, 0.3651], ["Ga", 0.0, 0.0, 0.3651], ["Ga", 0.1667, 0.3333, 0.3651], ["Ga", 0.3333, 0.6667, 0.3651], ["Ga", 0.3333, 0.1667, 0.3651], ["Ga", 0.5, 0.5, 0.3651], ["Ga", 0.6667, 0.8333, 0.3651], ["Ga", 0.5, 0.0, 0.3651], ["Ga", 0.6667, 0.3333, 0.3651], ["Ga", 0.8333, 0.6667, 0.3651], ["Ga", 0.8333, 0.1667, 0.3651], ["N", 0.1667, 0.6667, 0.3519], ["N", 0.3333, 1.0, 0.3519], ["N", 0.1667, 0.1667, 0.3519], ["N", 0.3333, 0.5, 0.3519], ["N", 0.5, 0.8333, 0.3519], ["N", 0.5, 0.3333, 0.3519], ["N", 0.6667, 0.6667, 0.3519], ["N", 0.8333, 1.0, 0.3519], ["N", 0.6667, 0.1667, 0.3519], ["N", 0.8333, 0.5, 0.3519], ["N", 0.0, 0.8333, 0.3519], ["N", 1.0, 0.3333, 0.3519], ["H", 0.3333, 1.0, 0.3308], ["H", 0.1667, 0.1667, 0.3308], ["H", 0.3333, 0.5, 0.3308], ["H", 0.5, 0.8333, 0.3308], ["H", 0.6667, 0.6667, 0.3308], ["H", 0.6667, 0.1667, 0.3308], ["H", 0.8333, 0.5, 0.3308], ["H", 0.0, 0.8333, 0.3308], ["H", 1.0, 0.3333, 0.3308], ["Ga", 0.999, 0.4999, 0.0058], ["Ga", 0.1721, 0.8409, 0.9977], ["Ga", 0.0018, 0.9983, 0.0076], ["Ga", 0.1664, 0.3333, 0.9933], ["Ga", 0.3323, 0.6634, 0.0002], ["Ga", 0.337, 0.1703, 0.9968], ["Ga", 0.5021, 0.5037, 0.999], ["Ga", 0.6643, 0.8326, 0.003], ["Ga", 0.4992, 0.9996, 0.9978], ["Ga", 0.6664, 0.3253, 0.9989], ["Ga", 0.8302, 0.6629, 0.9969], ["Ga", 0.8354, 0.1664, 0.0026], ["N", 0.1661, 0.6701, 0.0124], ["N", 0.3362, 0.0046, 0.0124], ["N", 0.1689, 0.1694, 0.0118], ["N", 0.3295, 0.4955, 0.0124], ["N", 0.495, 0.8326, 0.0139], ["N", 0.5037, 0.3348, 0.0119], ["N", 0.6691, 0.6671, 0.0139], ["N", 0.8351, 0.999, 0.0151], ["N", 0.6654, 0.1619, 0.0139], ["N", 0.83, 0.4958, 0.013], ["N", 0.0007, 0.8297, 0.0128], ["N", 0.0047, 0.3352, 0.0131], ["Ga", 0.1683, 0.6689, 0.0536], ["Ga", 0.3345, 0.0015, 0.0526], ["Ga", 0.1702, 0.1703, 0.0531], ["Ga", 0.3327, 0.4989, 0.0525], ["Ga", 0.4986, 0.8339, 0.0537], ["Ga", 0.5005, 0.3337, 0.0524], ["Ga", 0.6666, 0.6657, 0.0535], ["Ga", 0.8322, 0.9995, 0.0552], ["Ga", 0.665, 0.1657, 0.0536], ["Ga", 0.8308, 0.4991, 0.0537], ["Ga", 0.9998, 0.8302, 0.0537], ["Ga", 0.0021, 0.333, 0.0537], ["N", 0.0, 0.5, 0.0669], ["N", 0.1667, 0.8333, 0.0669], ["N", 0.0, 0.0, 0.0669], ["N", 0.1667, 0.3333, 0.0669], ["N", 0.3333, 0.6667, 0.0669], ["N", 0.3333, 0.1667, 0.0669], ["N", 0.5, 0.5, 0.0669], ["N", 0.6667, 0.8333, 0.0669], ["N", 0.5, 0.0, 0.0669], ["N", 0.6667, 0.3333, 0.0669], ["N", 0.8333, 0.6667, 0.0669], ["N", 0.8333, 0.1667, 0.0669], ["Ga", 0.0, 0.5, 0.1073], ["Ga", 0.1667, 0.8333, 0.1073], ["Ga", 0.0, 0.0, 0.1073], ["Ga", 0.1667, 0.3333, 0.1073], ["Ga", 0.3333, 0.6667, 0.1073], ["Ga", 0.3333, 0.1667, 0.1073], ["Ga", 0.5, 0.5, 0.1073], ["Ga", 0.6667, 0.8333, 0.1073], ["Ga", 0.5, 0.0, 0.1073], ["Ga", 0.6667, 0.3333, 0.1073], ["Ga", 0.8333, 0.6667, 0.1073], ["Ga", 0.8333, 0.1667, 0.1073], ["N", 0.1667, 0.6667, 0.1206], ["N", 0.3333, 1.0, 0.1206], ["N", 0.1667, 0.1667, 0.1206], ["N", 0.3333, 0.5, 0.1206], ["N", 0.5, 0.8333, 0.1206], ["N", 0.5, 0.3333, 0.1206], ["N", 0.6667, 0.6667, 0.1206], ["N", 0.8333, 1.0, 0.1206], ["N", 0.6667, 0.1667, 0.1206], ["N", 0.8333, 0.5, 0.1206], ["N", 0.0, 0.8333, 0.1206], ["N", 1.0, 0.3333, 0.1206], ["Ga", 0.1667, 0.6667, 0.161], ["Ga", 0.3333, 1.0, 0.161], ["Ga", 0.1667, 0.1667, 0.161], ["Ga", 0.3333, 0.5, 0.161], ["Ga", 0.5, 0.8333, 0.161], ["Ga", 0.5, 0.3333, 0.161], ["Ga", 0.6667, 0.6667, 0.161], ["Ga", 0.8333, 1.0, 0.161], ["Ga", 0.6667, 0.1667, 0.161], ["Ga", 0.8333, 0.5, 0.161], ["Ga", 0.0, 0.8333, 0.161], ["Ga", 1.0, 0.3333, 0.161], ["N", 0.0, 0.5, 0.1742], ["N", 0.1667, 0.8333, 0.1742], ["N", 0.0, 0.0, 0.1742], ["N", 0.1667, 0.3333, 0.1742], ["N", 0.3333, 0.6667, 0.1742], ["N", 0.3333, 0.1667, 0.1742], ["N", 0.5, 0.5, 0.1742], ["N", 0.6667, 0.8333, 0.1742], ["N", 0.5, 0.0, 0.1742], ["N", 0.6667, 0.3333, 0.1742], ["N", 0.8333, 0.6667, 0.1742], ["N", 0.8333, 0.1667, 0.1742], ["Ga", 0.0, 0.5, 0.2147], ["Ga", 0.1667, 0.8333, 0.2147], ["Ga", 0.0, 0.0, 0.2147], ["Ga", 0.1667, 0.3333, 0.2147], ["Ga", 0.3333, 0.6667, 0.2147], ["Ga", 0.3333, 0.1667, 0.2147], ["Ga", 0.5, 0.5, 0.2147], ["Ga", 0.6667, 0.8333, 0.2147], ["Ga", 0.5, 0.0, 0.2147], ["Ga", 0.6667, 0.3333, 0.2147], ["Ga", 0.8333, 0.6667, 0.2147], ["Ga", 0.8333, 0.1667, 0.2147], ["N", 0.1667, 0.6667, 0.2279], ["N", 0.3333, 1.0, 0.2279], ["N", 0.1667, 0.1667, 0.2279], ["N", 0.3333, 0.5, 0.2279], ["N", 0.5, 0.8333, 0.2279], ["N", 0.5, 0.3333, 0.2279], ["N", 0.6667, 0.6667, 0.2279], ["N", 0.8333, 1.0, 0.2279], ["N", 0.6667, 0.1667, 0.2279], ["N", 0.8333, 0.5, 0.2279], ["N", 0.0, 0.8333, 0.2279], ["N", 1.0, 0.3333, 0.2279], ["H", 0.3333, 1.0, 0.249], ["H", 0.1667, 0.1667, 0.249], ["H", 0.3333, 0.5, 0.249], ["H", 0.5, 0.8333, 0.249], ["H", 0.6667, 0.6667, 0.249], ["H", 0.6667, 0.1667, 0.249], ["H", 0.8333, 0.5, 0.249], ["H", 0.0, 0.8333, 0.249], ["H", 1.0, 0.3333, 0.249], ["Dy", 0.8717, 0.9151, 0.6383], ["N", 0.7321, 0.1133, 0.6899], ["O", 0.2222, 0.3165, 0.8378], ["O", 0.0039, 0.2276, 0.7255], ["Dy", 0.3747, 0.7239, 0.7107], ["O", 0.0055, 0.1262, 0.8887], ["O", 0.0783, 0.9982, 0.8469], ["O", 0.007, 0.5465, 0.9317], ["O", 0.3004, 0.5742, 0.813], ["O", 0.765, 0.3335, 0.8957], ["Ga", 0.7435, 0.9165, 0.7711], ["Dy", 0.1922, 0.9377, 0.6281], ["N", 0.6637, 0.4483, 0.8572], ["N", 0.1499, 0.7586, 0.8191], ["Dy", 0.335, 0.7616, 0.7905], ["N", 0.1556, 0.3252, 0.9544], ["Dy", 0.8251, 0.5477, 0.6424], ["O", 0.3417, 0.1586, 0.6157], ["Dy", 0.5402, 0.6351, 0.6562], ["N", 0.5044, 0.9984, 0.9576], ["O", 0.4223, 0.9494, 0.6181], ["O", 0.3527, 0.3855, 0.748], ["O", 0.6976, 0.5763, 0.7354], ["Dy", 0.0262, 0.7854, 0.7854], ["O", 0.0698, 0.2667, 0.6706], ["Dy", 0.6833, 0.7102, 0.9377], ["O", 0.0814, 0.2776, 0.7877], ["O", 0.0246, 0.7521, 0.7136], ["N", 0.9877, 0.4653, 0.8544], ["O", 0.7678, 0.1044, 0.9144], ["Dy", 0.5515, 0.431, 0.702], ["O", 0.1771, 0.5466, 0.7019], ["Dy", 0.6985, 0.4188, 0.7636], ["O", 0.3577, 0.912, 0.7077], ["Ga", 0.3488, 0.2042, 0.7505], ["Dy", 0.5474, 0.1202, 0.7074], ["O", 0.3473, 0.1897, 0.9592], ["O", 0.4547, 0.5723, 0.7029], ["N", 0.6113, 0.2582, 0.8033], ["Dy", 0.9192, 0.2559, 0.7622], ["N", 0.9357, 0.7559, 0.6192], ["N", 0.8596, 0.9486, 0.6827], ["N", 0.6813, 0.8428, 0.7343], ["Dy", 0.5577, 0.8788, 0.8779], ["O", 0.5243, 0.7649, 0.9166], ["O", 0.1409, 0.3602, 0.6164], ["Dy", 0.2242, 0.1928, 0.8706], ["O", 0.685, 0.2936, 0.9612], ["O", 0.5853, 0.7756, 0.7908], ["N", 0.8071, 0.1247, 0.6224], ["Dy", 0.2211, 0.377, 0.7111], ["O", 0.8732, 0.6498, 0.8922], ["Dy", 0.8709, 0.2249, 0.8756], ["O", 0.9063, 0.8942, 0.9263], ["N", 0.6858, 0.0983, 0.8515], ["Dy", 0.02, 0.7579, 0.9318], ["O", 0.5635, 0.5048, 0.7962], ["Dy", 0.3087, 0.3998, 0.7956], ["Ga", 0.3041, 0.1341, 0.6877], ["Dy", 0.8333, 0.7663, 0.7089], ["O", 0.3662, 0.1191, 0.8463], ["O", 0.3263, 0.6744, 0.962], ["Ga", 0.6669, 0.5938, 0.8779], ["O", 0.5073, 0.5262, 0.962], ["Dy", 0.3416, 0.0315, 0.9291], ["Ga", 0.847, 0.4902, 0.8718], ["Dy", 0.0689, 0.0942, 0.8075], ["O", 0.984, 0.5082, 0.6177], ["O", 0.5328, 0.8227, 0.6746], ["N", 0.4949, 0.2082, 0.6709], ["N", 0.4629, 0.4467, 0.6252], ["Dy", 0.7105, 0.7199, 0.8162], ["O", 0.7445, 0.0815, 0.7833], ["Dy", 0.1856, 0.5147, 0.9318], ["Ga", 0.2013, 0.8967, 0.7269], ["Ga", 0.6446, 0.1048, 0.8137], ["O", 0.4508, 0.9992, 0.893], ["O", 0.3886, 0.2189, 0.902], ["O", 0.0641, 0.0478, 0.6147], ["Ga", 0.9968, 0.5842, 0.8251], ["Ga", 0.9211, 0.1391, 0.6924], ["Dy", 0.9863, 0.538, 0.7109], ["O", 0.8937, 0.4511, 0.6724], ["Dy", 0.2275, 0.5216, 0.8548], ["O", 0.1971, 0.8087, 0.7599], ["O", 0.3445, 0.7451, 0.8644], ["Dy", 0.9343, 0.891, 0.8802], ["N", 0.8284, 0.6471, 0.9593], ["O", 0.648, 0.8134, 0.6223], ["O", 0.3563, 0.6575, 0.7529], ["Dy", 0.5338, 0.625, 0.7535], ["N", 0.7131, 0.617, 0.6733], ["Ga", 0.4113, 0.1297, 0.8073], ["O", 0.6542, 0.8447, 0.966], ["O", 0.3312, 0.318, 0.6814], ["Dy", 0.9558, 0.3331, 0.6427], ["Dy", 0.5533, 0.205, 0.8725], ["O", 0.1671, 0.0297, 0.662], ["O", 0.6037, 0.5131, 0.9126], ["Dy", 0.2592, 0.8899, 0.8582], ["Dy", 0.7718, 0.4606, 0.9323], ["O", 0.4483, 0.9762, 0.8082], ["Ga", 0.5043, 0.2979, 0.6363], ["N", 0.7042, 0.7669, 0.8636], ["N", 0.2767, 0.149, 0.7877], ["N", 0.8884, 0.8926, 0.7894], ["Ga", 0.4914, 0.8267, 0.9487], ["N", 0.846, 0.5816, 0.8049], ["O", 0.2553, 0.4303, 0.8972], ["N", 0.2288, 0.0778, 0.723], ["O", 0.1854, 0.8728, 0.9605], ["N", 0.5368, 0.2709, 0.7354], ["Dy", 0.3786, 0.3679, 0.9319], ["Dy", 0.6082, 0.0065, 0.6452], ["Ga", 0.6891, 0.9259, 0.7], ["Ga", 0.6878, 0.1306, 0.9465], ["O", 0.8417, 0.1527, 0.9657], ["O", 0.6731, 0.3507, 0.6185], ["Dy", 0.2179, 0.2519, 0.6403], ["Dy", 0.9586, 0.1117, 0.9337], ["O", 0.8853, 0.4231, 0.7485], ["Ga", 0.6682, 0.433, 0.8194], ["O", 0.1537, 0.9094, 0.8978]]}, "definitions": "The barrier for holes is the channel's valence edge less the insulator's, and that for electrons is the insulator's conduction edge less the channel's. By our own rule, the glass's valence edge passes over one filled level for every 20 anions, which in oxides usually puts it 0.2 to 0.7 eV under the highest, and with nitrogen can put it further. Its conduction edge passes over up to as many empty levels that are spread over fewer than ten atoms.", "run_times": ["r²SCAN and HSE06 on the channel's crystal in our DFT code (4 atoms): 11 s on 16 vCPUs (Intel Xeon).", "melt, quench and vibrations of the glass with PET-MAD, 6 runs (106 atoms): 939 to 1,050 s each on 4 vCPUs (Intel Xeon).", "r²SCAN relaxation of the glass in our DFT code, 6 runs (106 atoms): 121 to 593 s each on 16 vCPUs (AMD EPYC, Intel Xeon).", "levels of the glass in our DFT code, once with HSE06 and twice with dielectric-dependent PBE0, 6 runs (106 atoms): 275 to 539 s each on 16 vCPUs (AMD EPYC).", "melt and quench of the insulator on the channel with PET-MAD, 10 runs (291 atoms): 633 to 2,112 s each on 16 vCPUs (AMD EPYC, Intel Xeon).", "r²SCAN relaxation of the stack in our DFT code, 10 runs (381 atoms): 438 to 1,362 s each on 16 vCPUs (AMD EPYC, Intel Xeon)."]}